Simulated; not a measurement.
{"formula": "Ca2GeSiN4", "space_group": "I-4", "property": "Seebeck coefficient against doping and temperature", "of": {"carriers": "electrons"}, "method": {"name": "Boltzmann equation at a constant relaxation time, on r²SCAN's bands with spin–orbit coupling", "program": "The DFT code and BoltzTraP2 26.3.1", "known_error": "In our only tests with gaps over 1 eV in r²SCAN, on three oxides and TiCoSb, whose gaps reach 2.2 eV, it fell short of all 14 measured coefficients, typically by a third."}, "notes": ["BoltzTraP2 interpolated the bands from 194 k-points that symmetry leaves distinct, and misses further points near the edges by about 1 meV.", "Each mass is that of one parabolic band with as many electrons and the same conductivity or Seebeck coefficient.", "The values without an axis are for grains of all orientations side by side.", "While one sign of carrier conducts, the coefficient depends on how the relaxation time changes with energy, and not on its length. The second set of values has scattering in proportion to the density of states, which in doped crystals missed measurements by more, nearly always falling short, and sometimes had the wrong sign.", "Doping only moves the Fermi level in the static crystal's bands, which is crude at 10²¹ per cm³. Phonon drag and polarons are left out, and whether the crystal can be so doped or so heated isn't calculated.", "The remaining notes are on the crystal's structure and ground state.", "The gap in r²SCAN is typically 20 to 30% too narrow, by our tests."], "caution": "Some of these results are doubtful; see the notes after them.", "structure": {"cell": {"a": 5.327, "c": 7.068}, "sites": [["Ca", "2a", 0, 0, 0], ["Ca", "2c", 0, 0.5, 0.25], ["Ge", "2b", 0, 0, 0.5], ["Si", "2d", 0, 0.5, 0.75], ["N", "8g", 0.1591, 0.2599, 0.6295]], "relaxed_in": "r²SCAN", "starting_structure": "a calculated one from the Open Quantum Materials Database"}, "values": {"net_doping_per_cm3": [1e+18, 1e+19, 1e+20, 1e+21], "seebeck_coefficient_microvolt_per_K": {"300 K": [-372, -190, -119, -113], "600 K": [-613, -421, -266, -166], "900 K": [-753, -556, -366, -205]}, "seebeck_coefficient_with_scattering_by_density_of_states_microvolt_per_K": {"300 K": [-314, -135, -8, 119], "600 K": [-472, -278, -104, 42], "900 K": [-586, -388, -195, -22]}, "seebeck_coefficient_by_axis_microvolt_per_K": {"a": {"300 K": [-372, -190, -118, -112], "600 K": [-613, -421, -267, -169], "900 K": [-756, -558, -369, -208]}, "c": {"300 K": [-372, -191, -121, -113], "600 K": [-612, -420, -265, -161], "900 K": [-750, -552, -362, -200]}}, "conductivity_over_relaxation_time_1e18_per_ohm_m_s": {"300 K": [0.072, 0.69, 4.4, 18], "600 K": [0.03, 0.29, 2.4, 15], "900 K": [0.015, 0.15, 1.4, 11]}, "conductivity_over_relaxation_time_by_axis_1e18_per_ohm_m_s": {"a": {"300 K": [0.07, 0.67, 4.3, 18], "600 K": [0.029, 0.28, 2.3, 14], "900 K": [0.015, 0.15, 1.4, 11]}, "c": {"300 K": [0.077, 0.74, 4.7, 20], "600 K": [0.032, 0.31, 2.6, 16], "900 K": [0.016, 0.16, 1.5, 12]}}, "fermi_level_above_the_conduction_band_bottom_eV": {"300 K": [-0.04, 0.03, 0.13, 0.23], "600 K": [-0.2, -0.08, 0.04, 0.18], "900 K": [-0.43, -0.25, -0.07, 0.12]}, "conductivity_mass_in_electron_masses": {"300 K": [0.39, 0.41, 0.64, 1.5], "600 K": [0.93, 0.96, 1.2, 1.9], "900 K": [1.9, 1.9, 2.0, 2.5]}, "seebeck_mass_in_electron_masses": {"300 K": [0.39, 0.41, 0.96, 4.2], "600 K": [1.3, 1.3, 1.8, 3.6], "900 K": [2.5, 2.5, 2.7, 3.3]}, "highest_power_factor_over_relaxation_time_1e10_W_per_m_K2_s": {"300 K": 24, "600 K": 41, "900 K": 47}, "doping_at_that_power_factor_per_cm3": {"300 K": 1e+21, "600 K": 1e+21, "900 K": 1e+21}, "seebeck_coefficient_at_that_power_factor_microvolt_per_K": {"300 K": -113, "600 K": -166, "900 K": -205}, "gap_of_these_bands_eV": 4.31}, "ground_state": {"method": "r²SCAN", "program": "dft", "energy_above_hull_meV_per_atom": 16, "magnetic_order": "none"}, "notes_on_the_results": {"notes": ["The bands have a gap of 4.31 eV, against a gap of 4.31 eV without spin–orbit coupling.", "Within 0.3 eV of their bottom, the conduction bands have minima at Γ (one valley) and at a point near k = (0.34, 0.31, 0.55) (8 valleys, 0.20 eV higher). Here k is in the reciprocal axes of the conventional cell. Valleys with a barrier of under 15 meV between them count as one.", "The highest power factor is sought among the dopings of 10¹⁷ to 10²¹ per cm³ that give the coefficient the carriers' own sign, and leave the Fermi level within 0.5 eV of the gap. At 300, 600 and 900 K it is still rising at one of those limits.", "The remaining notes are on the crystal's structure and ground state.", "The crystal lies 16 meV per atom above another structure of this formula, one from our own calculations in space group Pc."]}, "run_times": {"this_property": ["r²SCAN+SOC single point with band energies, 3 runs (8 atoms, 108 k-points): from 10 s (bands at 30 k-points) to 28 s (bands at 148 k-points) on 16 vCPUs (Intel Xeon), summing to 52 s.", "BoltzTraP2, band interpolation and Boltzmann transport (8 atoms, 18 bands, 194 irreducible k-points): 12 s on 4 vCPUs (AMD EPYC).", "BoltzTraP2, band interpolation and search for valleys (8 atoms, 18 bands, 194 irreducible k-points): 5 s on 4 vCPUs (Intel Xeon).", "Together these used 15 vCPU-minutes."]}}